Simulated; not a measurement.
{"formula": "PbZr3O8", "space_group": "I-42m", "property": "Seebeck coefficient against doping and temperature", "of": {"carriers": "holes"}, "method": {"name": "Boltzmann equation at a constant relaxation time, on HSE06's bands with spin–orbit coupling, as our own script fitted them to its levels and r²SCAN's", "program": "The DFT code and BoltzTraP2 26.3.1", "known_error": "In our only tests with gaps over 1 eV in r²SCAN, on three oxides and TiCoSb, whose gaps reach 2.2 eV, it fell short of all 14 measured coefficients, typically by a third."}, "notes": ["BoltzTraP2 interpolated the bands from 79 k-points that symmetry leaves distinct, and misses further points near the edges by about 1 meV.", "Each mass is that of one parabolic band with as many holes and the same conductivity or Seebeck coefficient.", "The values without an axis are for grains of all orientations side by side.", "While one sign of carrier conducts, the coefficient depends on how the relaxation time changes with energy, and not on its length. The second set of values has scattering in proportion to the density of states, which in doped crystals missed measurements by more, nearly always falling short, and sometimes had the wrong sign.", "Doping only moves the Fermi level in the static crystal's bands, which is crude at 10²¹ per cm³. Phonon drag and polarons are left out, and whether the crystal can be so doped or so heated isn't calculated.", "The remaining notes are on the crystal's structure and ground state.", "The gap in r²SCAN is typically 20 to 30% too narrow, by our tests."], "caution": "Some of these results are doubtful; see the notes after them.", "values": {"net_doping_per_cm3": [1e+18, 1e+19, 1e+20, 1e+21], "seebeck_coefficient_microvolt_per_K": {"300 K": [646, 449, 257, 117], "600 K": [785, 587, 391, 217], "900 K": [863, 665, 468, 278]}, "seebeck_coefficient_with_scattering_by_density_of_states_microvolt_per_K": {"300 K": [573, 376, 183, 28], "600 K": [676, 478, 282, 105], "900 K": [753, 555, 358, 173]}, "seebeck_coefficient_by_axis_microvolt_per_K": {"a": {"300 K": [654, 456, 265, 120], "600 K": [781, 583, 387, 208], "900 K": [851, 653, 455, 265]}, "c": {"300 K": [605, 407, 213, 87], "600 K": [810, 612, 421, 279], "900 K": [926, 728, 531, 345]}}, "conductivity_over_relaxation_time_1e18_per_ohm_m_s": {"300 K": [0.0099, 0.099, 0.97, 8.2], "600 K": [0.0076, 0.075, 0.75, 6.8], "900 K": [0.0061, 0.061, 0.61, 5.8]}, "conductivity_over_relaxation_time_by_axis_1e18_per_ohm_m_s": {"a": {"300 K": [0.013, 0.12, 1.2, 11], "600 K": [0.0099, 0.099, 0.98, 8.9], "900 K": [0.0077, 0.076, 0.76, 7.2]}, "c": {"300 K": [0.0046, 0.046, 0.42, 2.1], "600 K": [0.0029, 0.029, 0.29, 2.5], "900 K": [0.003, 0.03, 0.3, 3.0]}}, "fermi_level_below_the_valence_band_top_eV": {"300 K": [-0.13, -0.07, 0.0, 0.09], "600 K": [-0.33, -0.21, -0.09, 0.05], "900 K": [-0.56, -0.39, -0.21, -0.02]}, "conductivity_mass_in_electron_masses": {"300 K": [2.9, 2.9, 2.9, 3.4], "600 K": [3.7, 3.7, 3.8, 4.2], "900 K": [4.6, 4.6, 4.6, 4.9]}, "seebeck_mass_in_electron_masses": {"300 K": [3.3, 3.3, 3.3, 4.4], "600 K": [4.8, 4.8, 4.9, 5.5], "900 K": [5.8, 5.8, 5.9, 6.2]}, "highest_power_factor_over_relaxation_time_1e10_W_per_m_K2_s": {"300 K": 11, "600 K": 32, "900 K": 45}, "doping_at_that_power_factor_per_cm3": {"300 K": 1e+21, "600 K": 1e+21, "900 K": 1e+21}, "seebeck_coefficient_at_that_power_factor_microvolt_per_K": {"300 K": 117, "600 K": 217, "900 K": 278}, "gap_of_these_bands_eV": 3.61}, "structure": {"cell": {"a": 5.143, "c": 10.653}, "sites": [["Pb", "2a", 0, 0, 0], ["Zr", "2b", 0, 0, 0.5], ["Zr", "4d", 0, 0.5, 0.25], ["O", "8i", 0.2284, 0.2284, 0.3429], ["O", "8i", 0.2474, 0.2474, 0.0982]], "relaxed_in": "r²SCAN", "starting_structure": "a guess, made by putting other elements into another crystal's structure, and relaxing or resizing it with learned potentials"}, "ground_state": {"method": "r²SCAN", "program": "dft", "energy_above_hull_meV_per_atom": 45, "magnetic_order": "none"}, "notes_on_the_results": {"notes": ["The bands are r²SCAN's, corrected by a fit to HSE06's own levels at 41 k-points. Near the edges the fit misses a point that is left out of it by about 3 meV, on average.", "The bands have a gap of 3.61 eV, against a gap of 2.69 eV in r²SCAN with spin–orbit coupling.", "Within 0.3 eV of their top, the valence bands have maxima at the zone-boundary point k = (0, 0, 1) (one valley), at Γ (one valley, 0.09 eV lower) and at the zone-boundary point k = (0, 0, 1) (one valley, shared by 2 bands, 0.12 eV lower). Here k is in the reciprocal axes of the conventional cell. Valleys with a barrier of under 15 meV between them count as one.", "The highest power factor is sought among the dopings of 10¹⁷ to 10²¹ per cm³ that give the coefficient the carriers' own sign, and leave the Fermi level within 0.5 eV of the gap. At 300, 600 and 900 K it is still rising at one of those limits."]}, "run_times": {"this_property": ["r²SCAN+SOC single point with band energies, 2 runs (12 atoms, 75 k-points): 12 s (bands at 34 k-points) and 20 s (bands at 83 k-points) on 16 vCPUs (AMD EPYC).", "r²SCAN+SOC single point with band energies, 2 runs (12 atoms, 75 k-points): 11 s (bands at 3 k-points) and 16 s (bands at 8 k-points) on 4 vCPUs (AMD EPYC).", "Gaussian-process model of a hybrid's correction to the bands, 3 runs: 1 to 2 s each on 4 vCPUs (AMD EPYC), summing to 4 s.", "HSE06+SOC single point with band energies, 2 runs (12 atoms, 32 k-points, light settings): 73 s (bands at 15 k-points) and 83 s (bands at 18 k-points) on 16 vCPUs (AMD EPYC).", "BoltzTraP2, band interpolation and Boltzmann transport (12 atoms, 20 bands, 79 irreducible k-points): 7 s on 4 vCPUs (AMD EPYC).", "BoltzTraP2, band interpolation and search for valleys (12 atoms, 20 bands, 79 irreducible k-points): 3 s on 4 vCPUs (AMD EPYC).", "Together these used 53 vCPU-minutes."]}}